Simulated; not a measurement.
{"step": "Ru(CH2CHCHCH2)(CO)3* → Ru(CO)3* + CH2CHCHCH2*", "covered_by": "NH*, 12 in the cell, or 7.5 a nm²", "face": "Ru(0001)", "about": "Part of a network of reactions for the thermal atomic layer deposition of Ru on itself. The slab was cut from the crystal at rev-vdW-DF2's lattice (a = 2.711, c = 4.276 Å), and is 6.4 Å thick, with its lowest 50% of atoms held. In rev-vdW-DF2's tests of this slab with Cl, CO and an adatom, a finer k-mesh than the energies' moved an energy of adsorption by up to 0.01 eV (0.5%), a wider cell (where the site was the same) by 0.01 eV (0.6%), and more held layers by 0.07 eV (3.3%), where the percentages are of those energies' mean size.", "method": "Plane-wave PAW DFT in our DFT code. rev-vdW-DF2 made the structures and vibrations, from starts that learned potentials proposed, and r²SCAN+rVV10, optB88-vdW and RPBE are single points on those structures. optB88-vdW is close kin to rev-vdW-DF2, so their agreement shows little. RPBE has no dispersion, so it binds large fragments too weakly, to the slab and to each other. A star marks what is adsorbed. Energies are electronic, with no zero-point energy unless they say so. PET-MAD ran with D3 dispersion. The slab is Ru100, with its lowest 50 atoms held, in a cell of 1.59 nm² by 25 Å, with a dipole correction. Its k-mesh is 2×2 shifted for structures and 3×3 shifted for energies, which are extrapolated from a Gaussian smearing of 0.2 eV. Each energy had a search for lower electronic states. rev-vdW-DF2's also tested for a magnet, and the other methods have spin only where it found one. In a bond or a structure the slab's atoms are marked (s) and the layer's (l), and z is from the slab's highest atom under the layer alone. Atoms count as bonded within 1.22 times the sum of their covalent radii plus 0.1 Å, and hollows of different stacking aren't told apart. Wavenumbers are with the slab held still, so by the reduced mass the stretch of a bond to one of its atoms is too low, by up to about half where that atom is much the lighter. The layer is held still too, so the stretch of a heavy atom's bond to one of its light atoms can be several times too low. The layer's copies are spectators, and whatever the equation names is added to them. Every structure has that same count, which stay whole on the slab but are arranged anew, and its energy is taken against the layer alone, as its own search arranged it, which needn't be the lowest way. What is added can squeeze the spectators into the rest of a small cell, which can cost more than on a wide face at this coverage. Only a metal atom that is added, bare or in a complex, may bond to spectators, and not if one of its ligands is their like. Any other bond to one counts as another species, and so as another step. Whether such a layer would form, or last at a process's temperature, isn't tested here. Each reactant and product is at its lowest found, in a cell of its own with the whole layer. But Ru(CH2CHCHCH2)(CO)3* was sought by landing the free molecule, so a lower form may lie behind a barrier. A path may pass through such a form, and the values still count from the given one.", "the_layer_alone_in_rev-vdW-DF2": {"copies_by_their_bonds": {"N to 3 Ru": 12}}, "search": "The learned potential PET-MAD began 32 scans, tried tops in 96 further arrangements of the spectators, and refined the lowest. DFT tried 3 of its lowest paths, and a lower one may exist. Moves between sites, of the spectators too, are taken to be faster than the step.", "known_errors": ["Against 15 barriers of small molecules on Ru, Rh, Ir and NiAl, derived from measurements (three are those of functionals that match molecular beams, one of them RPBE), the mean absolute error was 0.41 eV (46% of the mean size) in rev-vdW-DF2, 0.50 (55%) in r²SCAN+rVV10, 0.35 (39%) in optB88-vdW and 0.16 (18%) in RPBE. On average rev-vdW-DF2 put the 7 from the gas 0.56 eV (77%) too low, the 5 splittings on the surface 0.29 eV (31%) too low and the 3 recombinations 0.28 eV (22%) too high. In rev-vdW-DF2, 29 differences between them of over 0.2 eV (0.87 on average) were 58% off, and 86% had the right sign. So rev-vdW-DF2 missed our pass mark (0.2 eV and 25%, with differences under 50% off and 85% right in sign). RPBE met it. Trends between faces are barely tested. No measured case had a halogen, a precursor or a large ligand, or was on Mo or a silicide.", "In all 26 whole reactions that were checked against tabulated enthalpies (of metal halides, carbonyls and RuO₄), all four methods put the way from the gaseous precursor to the film too far uphill, by a mean 1.6 to 1.9 eV a molecule (47% to 57% of the mean size). Their spread doesn't show this error, and how it's shared among the steps is unknown.", "That check is of clean faces. Among spectators only two values were checked, water's binding among O on Ru and CO's barrier to burning among O on Rh (with 0.44 of a layer, against the measured 0.5), and the mean absolute error was 0.18 eV (20% of the mean size) in rev-vdW-DF2, 0.33 (37%) in r²SCAN+rVV10, 0.18 (21%) in optB88-vdW and 0.27 (30%) in RPBE. These are too few for a pass.", "A lower arrangement may exist. A fragment that is no step's reactant has seldom had such a start.", "Of 161 random states and tops on covered faces, a search twice as long from another seed found one lower by over 0.1 eV for 29 (18%), by 1.12 eV at most, and only a higher one for 25. It found one for 1 of the 2 that had none.", "In 14 random cases with no spin in the narrower cells, VASP's r²SCAN+rVV10 gave the saddles' heights over their two ends within 0.008 eV of this program's on average (1.0% of their mean size), and 0.04 eV at worst."], "outcome": "On the lowest proposed path DFT found no saddle, and its products relaxed straight back to the reactants. The path may rise further, so the barrier is a lower bound for it. The top is no stationary point: DFT relaxed it with its reacting coordinates held where PET-MAD's path was highest, and with springs on any other bond within the adsorbate that was about to part.", "top_above_the_reactants_eV": {"covered": {"rev-vdW-DF2": 1.14, "r²SCAN+rVV10": 1.28, "optB88-vdW": 0.99, "RPBE": 0.47, "range": "0.81 eV, 84% of their mean size (0.29 eV without RPBE)"}, "clean": {"rev-vdW-DF2": 0.32, "r²SCAN+rVV10": 0.38, "optB88-vdW": 0.28, "RPBE": 0.3}}, "top_above_the_free_molecule_eV": {"covered": {"rev-vdW-DF2": -1.68, "r²SCAN+rVV10": -2.1, "optB88-vdW": -1.69, "RPBE": 0.63, "range": "2.73 eV, 179% of their mean size (0.42 eV without RPBE)", "signs": "differ, but only by RPBE's"}, "clean": {"rev-vdW-DF2": -3.91, "r²SCAN+rVV10": -4.51, "optB88-vdW": -3.73, "RPBE": -1.31}}, "entrance": "PET-MAD pressed the molecule through the layer onto the slab and lifted it off in several ways, and DFT relaxed only the highest point of the lowest one or two, with the height of its centre held and springs that keep its bonds from stretching far, which can raise it. A point whose layer then moved by over 0.8 Å is passed over, so the easiest way in may be lower. It lay 4.8 Å from the slab, and at -0.16 eV against the free molecule in rev-vdW-DF2. So no clear barrier over the gas was seen, but the potential may hide one further in.", "rates": {"about": "By transition-state theory, at kT/h over the highest in free energy of the top and the two sides, with no tunnelling, diffusion or count of equivalent paths. Where two fragments meet, a constant is per site, and is to be multiplied by both coverages. The adsorbate's atoms vibrate harmonically on a rigid slab, with imaginary modes and those under 50 cm⁻¹ raised to that, which understates the entropy of what is loosely bound. They leave out the layer's own vibrations and the entropy of its arrangements. The products apart have no energy here, so no rise to them is counted.", "°C": [200, 300, 400], "forward": {"rev-vdW-DF2_zero_point_change_to_the_top_eV": -0.06, "rev-vdW-DF2_prefactor_over_the_top_at_300_°C_per_s": "7.7e+14", "log10_rate_constant_per_s": {"rev-vdW-DF2": [3.2, 5.4, 6.9], "r²SCAN+rVV10": [1.8, 4.2, 5.8], "optB88-vdW": [4.8, 6.7, 8.0], "RPBE": [10.4, 11.3, 11.9], "range": [8.6, 7.1, 6.1], "range_without_RPBE": [3.0, 2.5, 2.2]}}, "from_the_gas": {"about": "Of an ideal gas that is trapped at every collision, and then either leaves or takes this step, on 15 sites a nm². It assumes a free way to where the path begins, which may be a ready hole in the layer, so the real chance may be orders of magnitude lower.", "collisions_per_site_and_s_at_10_Pa": [5200.0, 4700.0, 4400.0], "log10_chance_per_collision_if_the_way_in_is_free": {"rev-vdW-DF2": [0.0, 0.0, 0.0], "r²SCAN+rVV10": [0.0, 0.0, 0.0], "optB88-vdW": [0.0, 0.0, 0.0], "RPBE": [-11.7, -10.4, -9.5], "range": [11.7, 10.4, 9.5], "range_without_RPBE": [0.0, 0.0, 0.0]}}}, "in_rev-vdW-DF2": {"apart": {"Ru(CH2CHCHCH2)(CO)3*": "Ru to 3 Ru; C to 1 Ru (×3); C to 3 Ru"}, "along_the_path": {"before": {"eV_against_the_top_on_the_structures_mesh": -0.89, "parting_Ru1–C2_Å": 2.19, "bonded": "Ru to 3 Ru; C to 1 Ru (×2); C to 3 Ru"}, "top": {"eV_against_the_top_on_the_structures_mesh": 0.0, "parting_Ru1–C2_Å": 3.18, "bonded": "Ru to 3 Ru; C to 1 Ru (×2); C to 3 Ru"}}, "at_the_top": {"bonds_to_the_slab_Å": {"Ru1–Ru(s)": [2.5, 2.69, 2.7], "C12–Ru(s)": [2.1], "C14–Ru(s)": [2.02], "C16–Ru(s)": [1.98, 2.11, 2.17]}, "own_bonds_Å": {"C2–C5": 1.35, "C5–C7": 1.45, "C7–C9": 1.35, "Ru1–C12": 1.93, "C12–O13": 1.2, "Ru1–C14": 1.99, "C14–O15": 1.2, "Ru1–O17": 2.15, "C16–O17": 1.27}, "bader_charge_e": -1.1, "bader_charges_e": {"Ru1": 0.56, "C2": -0.08, "C5": -0.01, "C7": -0.01, "C9": -0.08, "C12": 0.66, "O13": -1.14, "C14": 0.7, "O15": -1.13, "C16": 0.37, "O17": -1.1}, "work_function_eV": {"the_layer_alone": 3.21, "with_it": 3.83}, "wavenumbers_cm-1": "5i 34 56 61 69 78 87 108 123 135 177 192 204 235 238 295 296 320 366 377 399 418 463 473 487 495 545 557 748 868 871 887 941 979 1010 1196 1267 1281 1349 1369 1427 1574 1614 1680 1707 3014 3018 3028 3034 3122 3123", "to_the_nearest_spectators_Å": ["O13–H(l) 2.16", "H11–H(l) 2.20", "O15–H(l) 2.28"], "structure_Å": "Ru1 0.00 0.00 2.02; C2 -2.65 0.93 3.50; H3 -2.72 -0.07 3.08; H4 -1.69 1.25 3.92; C5 -3.74 1.73 3.57; H6 -4.69 1.36 3.17; C7 -3.74 3.04 4.17; H8 -2.76 3.43 4.49; C9 -4.84 3.79 4.40; H10 -4.79 4.76 4.89; H11 -5.84 3.42 4.15; C12 0.54 1.85 2.07; O13 0.80 2.62 2.95; C14 1.89 -0.62 2.01; O15 2.58 -0.80 2.97; C16 -1.16 -2.15 1.27; O17 -0.96 -1.87 2.49; Ru(s) 0.36 1.71 -0.02; Ru(s) 1.70 -0.61 0.00; Ru(s) -1.01 -0.62 -0.19; Ru(s) -2.35 -2.92 -0.11; Ru(s) 0.33 -2.99 -0.07; H(l) 0.45 4.62 2.20; H(l) -6.36 2.53 2.21; H(l) 4.23 -2.17 2.19"}}, "notes": ["Ru(CH2CHCHCH2)(CO)3* is bound differently on the clean face (Ru to 3 Ru; C to 1 Ru (×3); C to 3 Ru (×2); H to 1 Ru), so the two faces' values are of unlike states.", "In RPBE the reactant lies above the free molecule at this structure, so barriers and rates from that state mean little there."], "notes_on_the_results": {"doubts": ["Ru(CH2CHCHCH2)(CO)3* has a ligand that touches its Ru only by another atom than the usual C, which is 2.66 Å away.", "Ru(CH2CHCHCH2)(CO)3* on the clean face has a ligand that touches its Ru only by another atom than the usual C, which is 2.66 Å away."]}, "run_times": ["a search for a fragment's layers with the learned potential PET-MAD (162 atoms): 2,599 s on 16 vCPUs (AMD EPYC).", "anneals by molecular dynamics, and relaxations with a learned potential, and not DFT (124 atoms): 93 s on one shared H100.", "relaxations with a learned potential, and not DFT (124 atoms): 1 s on one shared H100.", "rev-vdW-DF2 relaxation of a slab in our DFT code, 4 runs (124 atoms): 105 to 121 s each on 16 vCPUs (AMD EPYC).", "rev-vdW-DF2 single point on a slab in our DFT code, with a search for lower electronic states, 4 runs (124 to 141 atoms): 83 to 1,520 s each on 16 vCPUs (AMD EPYC).", "a search for a fragment's poses with the learned potential PET-MAD (117 atoms): 2,322 s on 16 vCPUs (AMD EPYC).", "a search for a step's saddles with the learned potential PET-MAD, 2 runs (117 to 141 atoms): 2,085 to 3,346 s each on 16 vCPUs (AMD EPYC).", "a search for a fragment's poses among spectators with the learned potential PET-MAD (141 atoms): 1,365 s on 16 vCPUs (AMD EPYC).", "rev-vdW-DF2 search for a saddle and its ends in our DFT code, with the learned potential PET-MAD choosing the steps (141 atoms): 3,607 s on 16 vCPUs (AMD EPYC).", "r²SCAN+rVV10 single point on a slab in our DFT code, with a search for lower electronic states, 2 runs (124 to 141 atoms): 341 to 439 s each on 16 vCPUs (AMD EPYC).", "optB88-vdW single point on a slab in our DFT code, with a search for lower electronic states, 2 runs (124 to 141 atoms): 150 to 163 s each on 16 vCPUs (AMD EPYC, Intel Xeon).", "RPBE single point on a slab in our DFT code, with a search for lower electronic states, 2 runs (124 to 141 atoms): 105 to 127 s each on 16 vCPUs (AMD EPYC).", "rev-vdW-DF2 force constants of an adsorbate by finite differences in our DFT code, 3 runs (141 atoms): 1,140 to 5,576 s each on 16 vCPUs (AMD EPYC, Intel Xeon)."]}